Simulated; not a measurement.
{"formula": "WTeO6", "space_group": "R-3", "property": "dielectric response", "method": {"name": "r²SCAN perturbation theory, at 0 K", "program": "dft"}, "notes": ["The indices and the reflectance, at normal incidence, hold well below the gap and above the vibrations, and the polarisability is by Clausius and Mossotti's relation. A single permittivity is a mean over directions, and the single index and the reflectance follow from the mean electronic permittivity. The principal indices are listed lowest first, and the birefringence is their spread.", "Tensors have x along a and y in the plane of a and b, and a Born tensor is that of the atom at its site's listed position, with a row for each direction of the field.", "The listed frequencies are harmonic, at Γ and transverse, with each degenerate set given once. Stability away from Γ wasn't calculated.", "The values leave out spin–orbit coupling.", "The remaining notes are on the crystal's structure and ground state.", "The gap in r²SCAN is typically 20 to 30% too narrow, by our tests."], "caution": "Some of these results are doubtful; see the notes after them.", "values": {"static_permittivity": 34.4, "electronic_permittivity": 5.32, "ionic_permittivity": 29.1, "refractive_index": 2.31, "principal_refractive_indices": [2.286, 2.286, 2.344], "birefringence": 0.059, "reflectance_below_the_gap": 0.156, "electronic_polarisability_Å3_per_formula_unit": 13.7, "static_permittivity_tensor": [[32.4, 0, 0], [0, 32.4, 0], [0, 0, 38.3]], "electronic_permittivity_tensor": [[5.22, 0, 0], [0, 5.22, 0], [0, 0, 5.5]], "born_charges_e": [{"site": "W", "mean": 8.47, "tensor": [[8.35, -2.06, 0], [2.06, 8.35, 0], [0, 0, 8.71]]}, {"site": "Te", "mean": 7.76, "tensor": [[7.48, 1.82, 0], [-1.82, 7.48, 0], [0, 0, 8.31]]}, {"site": "O", "mean": -2.7, "tensor": [[-3.59, -0.83, 1.79], [-0.91, -1.69, 0.76], [1.86, 0.62, -2.84]]}], "infrared_active_frequencies_cm-1": [182, 205, 261, 262, 399, 405, 687, 707], "permittivity_that_each_adds": [14.5, 9.87, 0.02, 0.3, 1.54, 0.01, 1.06, 1.75], "other_optical_frequencies_cm-1": [191, 284, 431, 450, 681, 974], "highest_polar_longitudinal_frequency_cm-1": 922}, "structure": {"cell": {"a": 5.069, "c": 13.114}, "sites": [["W", "3a", 0, 0, 0], ["Te", "3b", 0, 0, 0.5], ["O", "18f", 0.0003, 0.3964, 0.2504]], "relaxed_in": "r²SCAN", "starting_structure": "a calculated one from the Alexandria database"}, "ground_state": {"method": "r²SCAN", "program": "dft", "energy_above_hull_meV_per_atom": 22, "magnetic_order": "none"}, "notes_on_the_results": {"notes": ["The k-mesh may be coarse for the vibrations. It wasn't refined further, since a small error in their forces would change the static permittivity by under 4%.", "Of the 29.1 that the ions add to the mean permittivity, 14.5 comes from the vibration at 182 cm⁻¹ (kinetic energy 46% O, 30% W and 25% Te) and 9.87 from that at 205 cm⁻¹ (80% O and 10% Te). The polar vibrations' mean frequency, weighted by what each adds and taken over inverse squares, is 204 cm⁻¹.", "The lowest optical vibration's kinetic energy is 46% O, 30% W and 25% Te, and the highest one's 100% O.", "The structure's symmetry forbids piezoelectricity."], "on_the_method": {"known_error": "In our tests against measurements, in r²SCAN, electronic permittivities over 5, in transition metals' compounds, were typically 16% too high (12 crystals), and static ones from 20 to 40 were 16% off (20, mostly measured at room temperature)."}}, "run_times": {"this_property": ["r²SCAN DFPT Γ-point phonons, permittivity and Born charges with their ground state (8 atoms, 162 k-points, further k-points of its own for the field's response): 18 s on 16 vCPUs (Intel Xeon)."]}}